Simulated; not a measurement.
{"formula": "In5Bi3", "space_group": "I4/mcm", "property": "plasma frequency and Fermi velocity", "method": {"name": "r²SCAN+rVV10", "program": "The DFT code and BoltzTraP2 26.3.1", "known_error": "In our tests on 28 metals, its plasma frequencies missed the measured ones by 13% in the median and were mostly too high, most of all in the magnets Fe and FeSn, at 1.7 and 2.6 times the measured."}, "notes": ["BoltzTraP2 interpolated the bands from 6348 irreducible k-points. The sums over the Fermi surface are at 300 K, without spin–orbit coupling. The plasma frequency is Drude's, unscreened. All electrons are taken to have one mean free path λ, which isn't calculated. Correlations that make electrons heavier are left out."], "values": {"plasma_frequency_eV": 4.13, "rms_fermi_velocity_1e5_m_per_s": 5.89, "resistivity_times_mean_free_path_1e-16_ohm_m2": 18.9, "lowest_plasma_frequency_eV": 3.79, "highest_plasma_frequency_eV": 4.29, "resistivity_times_mean_free_path_along_best_axis_1e-16_ohm_m2": 18.3, "resistivity_times_mean_free_path_along_worst_axis_1e-16_ohm_m2": 20.0}, "structure": {"cell": {"a": 8.425, "c": 12.701}, "sites": [["In", "4c", 0, 0, 0], ["In", "16l", 0.1449, 0.6449, 0.1662], ["Bi", "4a", 0, 0, 0.25], ["Bi", "8h", 0.3455, 0.8455, 0]], "relaxed_in": "r²SCAN+rVV10", "starting_structure": "a calculated one from the Materials Project"}, "ground_state": {"method": "r²SCAN+rVV10", "program": "dft", "energy_above_hull_meV_per_atom": 54, "magnetic_order": "none"}, "notes_on_the_results": {"notes": ["The plasma frequency is 4.29 eV in the ab plane and 3.79 along c, with a root mean square of 4.13.", "The resistivity times λ is 18.3 × 10⁻¹⁶ Ω m² in the ab plane and 20.0 along c, with a harmonic mean of 18.9."]}, "run_times": {"this_property": ["r²SCAN+rVV10 single point with band energies, 17 runs (16 atoms, 5×5×5 k-mesh): from 11 s (bands at 27 k-points) to 2.4 min (bands at 1,587 k-points) on 16 vCPUs, summing to 18 min.", "BoltzTraP2, band interpolation and Boltzmann transport, 6 runs (16 atoms): from 4 s (9 bands, 27 irreducible k-points) to 46 s (10 bands, 2,223 irreducible k-points) on 4 vCPUs (AMD EPYC), summing to 79 s.", "BoltzTraP2, band interpolation and Boltzmann transport (16 atoms, 10 bands, 6,348 irreducible k-points): 3.3 min on 32 vCPUs (AMD EPYC).", "Together these used 6.8 vCPU-hours."]}}